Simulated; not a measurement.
{"formula": "Mo3AuN", "space_group": "Pm-3m", "property": "orbital make-up of the electronic states", "method": {"name": "r²SCAN, with Löwdin's projections of the states", "program": "our DFT code", "known_error": "In our tests on 61 crystals, our DFT code and VASP agreed within 0.05 eV on a centre and 1 point on a share nine times in ten, but another choice of orbitals often changes a share by 10 to 60% of itself, and typically moves a centre by 0.1 eV, or by 0.3 for an early metal's d and 0.7 for a metal's p."}, "notes": ["Our DFT code projects the states on free atoms' orbitals, made orthogonal by Löwdin's method, and our own script averages over energy, so counts and shares are approximate.", "A shell's centre is the mean energy of the middle 80% of its filled states, over all its element's atoms, and its marks are the means around their 10% and 90% points. Its count includes its share of the bonds, so a formally empty shell has one too.", "What a shell has below the lowest energy that is counted, as in the 2s bands of N, O and F, is left out, so its count can be short.", "Energies are from the Fermi level, and states are counted down to −12 eV. A shell may have gaps between its marks, so its centre is a mean and needn't be a level. Weight in a distant band can pull a mark far out, and the centre too.", "Densities of states are of both spins, and are converged to about 5%, except beside narrow peaks and in dips. Those at the Fermi level are averaged over about 0.1 eV, so beside a steep edge they take in its tail.", "The rest of the states lies in shells that aren't named, such as most elements' outer s, or in no orbital, as between the atoms. Most metals' empty p shells aren't projected on, so their neighbours' counts and shares take in part of that weight.", "These states are calculated without spin–orbit coupling, which would split Au 5d."], "values": {"filled_shells": {"Mo 4d": {"electrons_per_atom": 5.0, "centre_eV": -2.81, "lower_mark_eV": -6.8, "upper_mark_eV": -0.5}, "Au 5d": {"electrons_per_atom": 9.5, "centre_eV": -5.46, "lower_mark_eV": -6.3, "upper_mark_eV": -3.3}, "N 2p": {"electrons_per_atom": 4.0, "centre_eV": -6.75, "lower_mark_eV": -8.4, "upper_mark_eV": -3.8}}, "states_at_the_fermi_level_per_eV_per_atom": 0.82, "mean_states_per_eV_per_atom_in_ranges_from_the_fermi_level": {"−1.5 to 0 eV": 0.71, "−0.3 to 0 eV": 0.75, "0 to 0.3 eV": 0.95, "0 to 1.5 eV": 0.73}, "shares_at_the_fermi_level_percent": {"Mo 4d": 83, "Au 5d": 6, "N 2p": 3, "the rest": 8}, "states_at_the_fermi_level_per_eV_per_atom_of_its_element": {"Mo 4d": 1.15, "Au 5d": 0.24, "N 2p": 0.13}}, "structure": {"cell": {"a": 4.11}, "sites": [["Mo", "3c", 0, 0.5, 0.5], ["Au", "1a", 0, 0, 0], ["N", "1b", 0.5, 0.5, 0.5]], "relaxed_in": "r²SCAN", "starting_structure": "a calculated one from the Open Quantum Materials Database"}, "ground_state": {"method": "r²SCAN", "program": "our DFT code", "energy_above_hull_meV_per_atom": 123, "magnetic_order": "none"}, "notes_on_the_results": {"notes": ["Within 1.5 eV of the Fermi level the density of states, per eV and atom and averaged over about 0.1 eV, is highest (1.74) at +1.45 eV. Within 1.5 eV of the Fermi level it is lowest (0.39) at +0.65 eV."]}, "run_times": {"this_property": ["Our DFT code, r²SCAN single point with density of states (5 atoms, 9×9×9 k-mesh, 16×16×16 k-mesh for the density of states): 16 s on 4 vCPUs (Intel Xeon)."]}}